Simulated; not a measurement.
{"formula": "Ca6Co5O15", "space_group": "C2", "property": "Bader charges", "method": {"name": "r²SCAN+U (U = 2.3 eV on Co), with Bader's analysis of the density", "program": "our DFT code", "known_error": "In our tests on over 100 crystals, our DFT code's and VASP's mean charges of an element differed by 0.01 e in the median, and by about 0.3 e at most, in perchlorates, where our DFT code's match a calculation with all the electrons."}, "notes": ["Sites are numbered by element in the order of the structure's list, and are given only where an element's atoms differ by 0.05 e or more.", "A Bader charge is not an oxidation state: in a salt it's usually smaller, and in an alloy it also counts how the atoms share the space.", "Our own script averages the atoms' charges, and gives any maximum of the density on a bond between two like atoms of a non-metal or metalloid to those atoms.", "The remaining notes are on the crystal's structure and ground state.", "In our tests on oxides, the gap in r²SCAN with a U missed measured ones by 0.5 eV on average, and was about as often too wide as too narrow.", "r²SCAN+U can choose the wrong magnetic order, or give one to a crystal that really has none.", "With a U, an order of the d orbitals can distort a crystal far more than it really does."], "caution": "The crystal's structure or ground state is in some doubt; see the notes after the results.", "structure": {"cell": {"a": 9.75, "b": 9.067, "c": 6.657, "beta": 95.07}, "sites": [["Ca", "2a", 0, 0, 0], ["Ca", "2b", 0, 0.8336, 0.5], ["Ca", "4c", 0.1503, 0.2978, 0.809], ["Ca", "4c", 0.1806, 0.4646, 0.3554], ["Co", "2a", 0, 0.6395, 0], ["Co", "4c", 0.0994, 0.1443, 0.4], ["Co", "4c", 0.202, 0.6432, 0.8017], ["O", "2b", 0, 0.3052, 0.5], ["O", "4c", 0.0388, 0.5289, 0.7813], ["O", "4c", 0.0737, 0.7903, 0.8432], ["O", "4c", 0.08, 0.0628, 0.6605], ["O", "4c", 0.1224, 0.2378, 0.1479], ["O", "4c", 0.1917, 0.6127, 0.0712], ["O", "4c", 0.194, 0.9846, 0.2818], ["O", "4c", 0.2156, 0.7125, 0.5341]], "relaxed_in": "r²SCAN+U (U = 2.3 eV on Co)", "starting_structure": "a guess, made by putting other elements into another crystal's structure, and relaxing or resizing it with learned potentials"}, "values": {"mean_charges_e": {"Ca": 1.62, "Co": 1.54, "O": -1.16}, "charges_of_unlike_sites_e": {"Co1": 1.62, "Co2": 1.41, "Co3": 1.62, "O1": -1.22, "O2": -1.09, "O3": -1.09, "O4": -1.23, "O5": -1.2, "O6": -1.09, "O7": -1.18, "O8": -1.2}, "mean_basin_volumes_Å3": {"Ca": 11.7, "Co": 6.9, "O": 12.6}}, "ground_state": {"method": "r²SCAN+U", "program": "our DFT code", "energy_above_hull_meV_per_atom": 35, "magnetic_order": "ferrimagnetic", "kind_of_order_is_decided_in_this_method": false}, "notes_on_the_results": {"notes": ["The remaining notes are on the crystal's structure and ground state.", "The crystal's relaxation began in space group R32 with 26 atoms in the primitive cell, and didn't keep that symmetry.", "The magnetic order is undecided, since the lowest states are too close to rank with confidence."]}, "run_times": {"this_property": ["Our DFT code, r²SCAN+U single point with Bader charges (26 atoms, 128 k-points, spin-polarised): 2.2 min on 16 vCPUs (AMD EPYC)."]}}